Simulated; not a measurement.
{"formula": "LuScO3", "space_group": "P6_3/mmc", "property": "electronic permittivity and Born charges", "method": {"name": "HSE06 perturbation theory, with the ions held, on the structure from r²SCAN", "program": "dft", "known_error": "In our tests of HSE06 on 19 crystals without moments, the electronic permittivity was typically 2% from the measured one, and at worst 35% too low."}, "notes": ["The indices and the reflectance, at normal incidence, hold well below the gap and above the vibrations, and the polarisability is by Clausius and Mossotti's relation. A single permittivity is a mean over directions, and the single index and the reflectance follow from the mean electronic permittivity. The principal indices are listed lowest first, and the birefringence is their spread.", "Tensors have x along a and y in the plane of a and b, and a Born tensor is that of the atom at its site's listed position, with a row for each direction of the field. An element's sites are numbered in the structure's order.", "The structure's stability wasn't tested in HSE06.", "The remaining notes are on the crystal's structure and ground state.", "The gap in r²SCAN is typically 20 to 30% too narrow, by our tests."], "caution": "The crystal's structure or ground state is in some doubt; see the notes after the results.", "values": {"electronic_permittivity": 3.74, "refractive_index": 1.93, "principal_refractive_indices": [1.93, 1.935, 1.935], "birefringence": 0.004, "reflectance_below_the_gap": 0.101, "electronic_polarisability_Å3_per_formula_unit": 7.46, "electronic_permittivity_tensor": [[3.74, 0, 0], [0, 3.74, 0], [0, 0, 3.73]], "born_charges_e": [{"site": "Lu", "mean": 3.77, "tensor": [[3.99, 0, 0], [0, 3.99, 0], [0, 0, 3.32]]}, {"site": "Sc", "mean": 3.61, "tensor": [[3.33, 0, 0], [0, 3.33, 0], [0, 0, 4.16]]}, {"site": "O1", "mean": -2.36, "tensor": [[-2.69, 0, 0], [0, -2.69, 0], [0, 0, -1.7]]}, {"site": "O2", "mean": -2.51, "tensor": [[-2.32, 0, 0], [0, -2.32, 0], [0, 0, -2.9]]}]}, "structure": {"cell": {"a": 3.508, "c": 12.288}, "sites": [["Lu", "2a", 0, 0, 0], ["Sc", "2c", "1/3", "2/3", 0.25], ["O", "2b", 0, 0, 0.25], ["O", "4f", "1/3", "2/3", 0.0816]], "relaxed_in": "r²SCAN", "starting_structure": "a calculated one from the Alexandria database"}, "ground_state": {"method": "r²SCAN", "program": "dft", "energy_above_hull_meV_per_atom": 59, "magnetic_order": "none"}, "notes_on_the_results": {"notes": ["The remaining notes are on the crystal's structure and ground state.", "Another structure of this formula, one from the Materials Project in space group Pnma, lies 16 meV per atom below the crystal."]}, "run_times": {"this_property": ["HSE06 single point (10 atoms, 32 k-points): 8 s on 16 vCPUs (AMD EPYC).", "HSE06 DFPT permittivity and Born charges with their ground state (10 atoms, 32 k-points, further k-points of its own for the field's response): 30 s on 16 vCPUs (AMD EPYC).", "Together these used 10 vCPU-minutes."]}}